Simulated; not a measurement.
{"formula": "La5SbS4", "space_group": "I4/mmm", "property": "electric field gradients and quadrupole couplings", "method": {"name": "r²SCAN+rVV10", "program": "dft", "known_error": "In our tests on 74 crystals, 83 quadrupole couplings of various elements lay typically 10% from the measured ones, and within 25% four times in five, though small ones can be far off."}, "notes": ["The gradients are for atoms at rest. Vzz is the tensor's principal value of largest size. A coupling is the size of eQVzz/h, for the isotope's tabulated quadrupole moment Q (Stone, IAEA, INDC(NDS)-0833, 2021). A site's number counts its element's sites in the structure's order.", "Spin–orbit coupling is left out, which can move the gradients at and beside Sb. In our tests it moved some heavy elements' by next to nothing, and Bi's in Bi₂Se₃ by over half."], "structure": {"cell": {"a": 4.265, "c": 30.014}, "sites": [["La", "2a", 0, 0, 0], ["La", "4e", 0, 0, 0.2012], ["La", "4e", 0, 0, 0.3946], ["Sb", "2b", 0, 0, 0.5], ["S", "4e", 0, 0, 0.1024], ["S", "4e", 0, 0, 0.2981]], "relaxed_in": "r²SCAN+rVV10", "starting_structure": "a guess, made by putting other elements into a known structure and scaling its cell"}, "values": {"sites": {"La1": {"Vzz_1e21_V_per_m2": 14.9, "asymmetry": 0.0, "isotope": "139La", "quadrupole_coupling_size_MHz": 74.4, "highest_NQR_line_MHz": 15.9}, "La2": {"Vzz_1e21_V_per_m2": -4.8, "asymmetry": 0.0, "isotope": "139La", "quadrupole_coupling_size_MHz": 23.9, "highest_NQR_line_MHz": 5.12}, "La3": {"Vzz_1e21_V_per_m2": -5.47, "asymmetry": 0.0, "isotope": "139La", "quadrupole_coupling_size_MHz": 27.2, "highest_NQR_line_MHz": 5.83}, "Sb": {"Vzz_1e21_V_per_m2": 4.45, "asymmetry": 0.0, "Vzz_axis": "along c (towards a neighbouring La)", "isotope": "121Sb", "quadrupole_coupling_size_MHz": 58.5, "highest_NQR_line_MHz": 17.5}, "S1": {"Vzz_1e21_V_per_m2": -0.41, "asymmetry": 0.0, "isotope": "33S", "quadrupole_coupling_size_MHz": 0.682, "highest_NQR_line_MHz": 0.341}, "S2": {"Vzz_1e21_V_per_m2": -1.48, "asymmetry": 0.0, "isotope": "33S", "quadrupole_coupling_size_MHz": 2.48, "highest_NQR_line_MHz": 1.24}}}, "ground_state": {"method": "r²SCAN+rVV10", "program": "dft", "energy_above_hull_meV_per_atom": 68, "magnetic_order": "none"}, "notes_on_the_results": {"notes": ["By Löwdin's projections, Sb's p orbital along the axis of Vzz holds 1.28 electrons, and the two across it 1.25 each on average. These counts move charge from anions to cations, so they compare only between sites with like neighbours, and to about 0.03 electron. In our tests an imbalance of under 0.2 electron followed the gradient poorly.", "At La1, La2, La3, S1 and S2, a coarser mesh of k-points may change the gradient by up to a quarter, or by 0.04 × 10²¹ V/m² where it is small."]}, "run_times": {"this_property": ["r²SCAN+rVV10 single point with electric field gradients, 2 runs (10 atoms): 11 s (675 k-points) and 18 s (1,600 k-points) on 16 vCPUs (AMD EPYC).", "r²SCAN+rVV10 single point (10 atoms, 324 k-points): 24 s on 4 vCPUs (AMD EPYC).", "Together these used 9.3 vCPU-minutes."]}}